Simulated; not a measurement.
{"formula": "BaMgTe2O7", "space_group": "Ama2", "property": "point defect", "of": {"defect": "F on O's site", "site": ["O", "8c", 0.0061, 0.3444, 0.8089]}, "method": {"name": "r²SCAN supercell at one k-point, searched from several starting structures in PBEsol, corrected for its size, and set against HSE06's band edges", "program": "VASP 6.6.1, with our DFT code for the band edges and the permittivity, and pydefect 0.10.1 for the correction"}, "notes": ["The remaining notes are on the crystal's structure and ground state.", "The gap in r²SCAN is typically 20 to 30% too narrow, by our tests."], "caution": "Some of these results are doubtful; see the notes after them.", "structure": {"cell": {"a": 5.579, "b": 15.279, "c": 7.324}, "sites": [["Ba", "4b", 0.25, 0.2088, 0], ["Mg", "4b", 0.25, 0.1175, 0.4856], ["Te", "4b", 0.25, 0.4221, 0.7383], ["Te", "4b", 0.25, 0.4263, 0.2553], ["O", "4a", 0, 0, 0.125], ["O", "4b", 0.25, 0.364, 0.4975], ["O", "4b", 0.25, 0.4857, 0.9641], ["O", "8c", 0.0057, 0.1439, 0.6879], ["O", "8c", 0.0061, 0.3444, 0.8089]], "relaxed_in": "r²SCAN", "starting_structure": "a measured one from the Crystallography Open Database"}, "values": {"host_band_gap_eV": 3.81, "stable_charges": [1, -1], "transition_levels": [{"charges": "+1/-1", "above_valence_band_eV": 2.65, "below_conduction_band_eV": 1.16}], "formation_energy_with_fermi_level_at_valence_band_top_eV": {"+1": -1.75, "0": 1.25, "-1": 3.55}, "formation_energy_with_fermi_level_in_mid_gap_eV": 0.16, "growth_for_these_energies": {"favours_the_defect": "most", "chemical_potentials_from_elements_at_0_K_eV": {"F": -3.17, "O": -1.18}, "in_equilibrium_with": ["solid BaTe₂O₆ from the Materials Project", "solid BaF₂ from the Materials Project", "solid Mg₂Te₃O₈ from the Materials Project"]}, "capture_of_a_carrier": {"charge_before": -1, "captures": "hole", "zero_phonon_line_eV": 2.3, "relaxation_energy_eV": 1.03, "mean_phonon_energy_meV": 49, "huang_rhys_factor": 20.8, "classical_barrier_to_nonradiative_capture_eV": 0.4, "emission_peak_if_radiative_eV": 1.27, "emission_width_at_300_K_eV": 0.62}}, "ground_state": {"method": "r²SCAN", "program": "our DFT code", "energy_above_hull_meV_per_atom": 0, "magnetic_order": "none"}, "notes_on_the_results": {"notes": ["Charges from +1 to −1 were calculated, in a supercell of 88 atoms whose images lie 10.1 Å apart. There, at one mean-value k-point, away from Γ, VASP relaxed 13 defect structures with PBEsol, and then, with r²SCAN, the best at each charge that the defect held. A relaxation stops, often at its first step in the second functional, once it is predicted to gain under 4 meV more in the first or 8 meV in the second, and that gain is counted. One that runs out of steps may have up to 50 meV left. The size correction (after Kumagai and Oba) uses a static permittivity of 9.1 to 18.9 by axis. Of three sites it is on the one that is lowest at a charge of +1, by 0.31 and 0.56 eV in PBEsol. Its other charges were started only there, and on another site its levels may differ. Of the five sites that O has, only three were calculated.", "Aligned by the mean electrostatic potential, HSE06's valence-band top lies 0.85 eV below r²SCAN's, and its conduction-band bottom 0.30 eV above r²SCAN's, whose gap is 2.66 eV with the supercell's settings. These values leave out spin–orbit coupling, which hardly changes the ground state's gap. Unless it is said below, a deep level stays put while those edges move, so its depth changes by that edge's shift.", "The level (+1/−1) takes more than one electron at once (negative U), and there the charge 0 lies 0.35 eV higher.", "At a charge of +1, it has 1 Mg at 2.06 Å and 1 Te at 2.07 Å, where O had 1 Te at 1.88 Å and 1 Mg at 2.01 Å. At a charge of −1, it has 1 Mg at 1.95 Å, where O had 1 Te at 1.88 Å and 1 Mg at 2.01 Å (of which 1 Te is now 2.51 Å away), and lies 0.6 Å off the site.", "At a charge of −1 the defect can capture a hole from the valence-band top, which frees 2.30 eV. The atoms then move, by 3.4 amu^½ Å in mass-weighted distance, and give 1.03 eV to phonons, so the emission peaks at 1.27 eV. Of that relaxation, 0.28 eV is the correction for the cell's size, mostly for the ions' polarisation beyond it. The motion and its forces are only those within the cell. By the forces that set off that motion, the phonons' mean energy is 49 meV, and so the Huang–Rhys factor is 21. That makes the band 0.53 eV wide at half its height in the cold, and 0.62 eV at 300 K. The two states' parabolas cross 0.40 eV up, which is the classical barrier to capture without light. Any error in HSE06's gap passes into these energies. This capture is at the level (0/−1), 2.30 eV above the valence-band top and 1.51 eV below the conduction-band bottom. That isn't among the levels above, since the state at a charge of 0 misses being stable by 0.35 eV where it comes nearest. In that state, with one unpaired electron and 70% of the atoms' spin on one Te and three O, it has 1 Mg at 1.99 Å and 1 Te at 2.29 Å, where O had 1 Te at 1.88 Å and 1 Mg at 2.01 Å, and lies 0.3 Å off the site. Stiff modes rule the phonons' mean energy, so the Huang–Rhys factor is a lower bound. The hole is taken from its band's edge, though by this method it first traps itself in this crystal, by 0.63 eV, which would lower the zero-phonon line by as much. In our tests in GaN, this method's emission peaks were 0.15 to 0.9 eV too low.", "F₂ and O₂ are taken as no richer than at 1000 K and 1 bar, and all else is at 0 K. With the Fermi level less than 1.75 eV above the valence-band top, or less than 0.26 eV below the conduction-band bottom, its energy is below zero, so it would form until it had pushed the Fermi level back.", "Only the nearest neighbours are listed, so longer bonds may be left out. HSE06 often makes so wide a gap too narrow, by a few tenths of an eV or, in the widest, by over 2 eV, so levels may lie further from one edge or both than is given, and one just inside the true gap may be missed. The edges' error also passes into the formation energies of charged states, and of those with a shallow or localised carrier."], "on_the_method": {"known_error": "Twenty donors' levels were 0.15 eV from measured ones on average, but the seven deeper than 0.1 eV were 0.4 off and the worst 1.4; formation energies were 0.5 eV off for Schottky and Frenkel pairs, nearly all in halides, and a like calculation of neutral oxygen vacancies was 0.8 eV off."}}, "run_times": {"this_property": ["Our DFT code, r²SCAN single point (22 atoms, 36 k-points): 17 s on 4 vCPUs (AMD EPYC).", "Our DFT code, HSE06 single point with band energies (22 atoms, 36 k-points, bands at 1 k-point): 2.0 min on 16 vCPUs (AMD EPYC).", "Our DFT code, r²SCAN single point with band energies (22 atoms, 64 k-points, bands at 4 k-points): 23 s on 4 vCPUs (AMD EPYC).", "Our DFT code, r²SCAN DFPT Γ-point phonons, permittivity and Born charges with their ground state (22 atoms, 48 k-points, further k-points of its own for the field's response): 2.4 min on 16 vCPUs (AMD EPYC).", "pydefect, finite-size charge corrections, 13 runs: 2 to 4 s each on 4 vCPUs (AMD EPYC), summing to 33 s.", "Its runs, timed or not, include those on the perfect crystal, and any on an element, but not those behind its hull of competing phases."]}}